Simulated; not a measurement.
{"formula": "KDy(CO3)2", "space_group": "C2/c", "property": "electronic permittivity and Born charges", "method": {"name": "HSE06 perturbation theory, with the ions held, on the structure from r²SCAN", "program": "our DFT code", "known_error": "In our tests of HSE06 on 19 crystals without moments, the electronic permittivity was typically 2% from the measured one, and at worst 35% too low, but no tested crystal had 4f in the core."}, "notes": ["The indices and the reflectance, at normal incidence, hold well below the gap and above the vibrations, and the polarisability is by Clausius and Mossotti's relation. A single permittivity is a mean over directions, and the single index and the reflectance follow from the mean electronic permittivity. The principal indices are listed lowest first, and the birefringence is their spread.", "Tensors have x along a and y in the plane of a and b, and a Born tensor is that of the atom at its site's listed position, with a row for each direction of the field. An element's sites are numbered in the structure's order.", "The structure's stability wasn't tested in HSE06.", "The remaining notes are on the crystal's structure and ground state.", "Dy is calculated as trivalent, with its 4f electrons held in the core, so their moment and levels are left out. Its PAW file is pslibrary's, regenerated with an added f projector that was set by agreement with VASP.", "The gap in r²SCAN is usually too narrow, but the 4f levels that are left out, above all Pr's and Tb's, can really lie inside a wide gap, and make the real one narrower still."], "structure": {"cell": {"a": 8.379, "b": 9.544, "c": 6.902, "beta": 110.15}, "sites": [["K", "4e", 0, 0.1229, 0.25], ["Dy", "4e", 0, 0.5936, 0.25], ["C", "8f", 0.231, 0.3754, 0.2549], ["O", "8f", 0.0846, 0.3828, 0.1048], ["O", "8f", 0.1739, 0.2306, 0.7239], ["O", "8f", 0.232, 0.0215, 0.6185]], "relaxed_in": "r²SCAN", "starting_structure": "a calculated one from the Materials Project"}, "values": {"electronic_permittivity": 2.6, "refractive_index": 1.61, "principal_refractive_indices": [1.538, 1.643, 1.656], "birefringence": 0.119, "reflectance_below_the_gap": 0.055, "electronic_polarisability_Å3_per_formula_unit": 10.8, "electronic_permittivity_tensor": [[2.55, 0, 0.17], [0, 2.74, 0], [0.17, 0, 2.51]], "born_charges_e": [{"site": "K", "mean": 1.19, "tensor": [[1.21, 0, 0.03], [0, 1.17, 0], [0.08, 0, 1.18]]}, {"site": "Dy", "mean": 4.01, "tensor": [[3.99, 0, 0.12], [0, 4.29, 0], [-0.19, 0, 3.76]]}, {"site": "C", "mean": 2.35, "tensor": [[2.0, -1.3, 0.95], [-1.2, 2.92, 0.43], [1.17, 0.41, 2.14]]}, {"site": "O1", "mean": -1.71, "tensor": [[-1.54, 0.36, -0.69], [0.35, -1.27, 0.07], [-0.64, 0.03, -2.32]]}, {"site": "O2", "mean": -1.75, "tensor": [[-1.84, 1.38, -0.18], [1.31, -2.52, 0.05], [-0.27, 0.17, -0.89]]}, {"site": "O3", "mean": -1.5, "tensor": [[-1.22, 0.41, -0.15], [0.36, -1.86, -0.5], [-0.21, -0.52, -1.41]]}]}, "ground_state": {"method": "r²SCAN", "program": "our DFT code", "energy_above_hull_meV_per_atom": 0, "magnetic_order_without_4f_moments": "none"}, "run_times": {"this_property": ["Our DFT code, HSE06 single point (20 atoms, 12 k-points): 38 s on 16 vCPUs (AMD EPYC).", "Our DFT code, HSE06 DFPT permittivity and Born charges with their ground state (20 atoms, 12 k-points): 3.5 min on 16 vCPUs (AMD EPYC).", "Together these used 67 vCPU-minutes."]}}